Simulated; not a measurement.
{"formula": "Mg6Ni2In", "space_group": "Immm", "property": "optical response and colour of a metal", "method": {"name": "r²SCAN", "program": "dft", "known_error": "In our tests on 21 metals, its reflectance near 633 nm missed the measured one by 4 percentage points in the median, but by 19 to 28 in copper, TiN and AuAl₂, and in an earlier test by 38 in VN."}, "notes": ["The spectrum is that of independent particles, without local fields or spin–orbit coupling. The free electrons' damping isn't calculated, but taken as 0.1 eV. The transitions between bands are smeared by 0.1 eV, and their lifetimes, which would smooth peaks and dips, are left out.", "A reflectance is a flat surface's at normal incidence, and the colour is that of its mirror reflection in daylight. They and ε are means over polarisations. The film is free-standing and has that mean ε, and the sunlight is AM1.5G. The sphere is far smaller than the wavelength, and a value for a range is a mean over photon energy. The dip is the lowest clear local minimum from 390 to 750 nm, and its place is only rough.", "The lowest plasmon is taken as the first energy at which ε₁ rises through zero with an ε₂ under 2, or under 5 if that zero is sharp. The strongest peak of energy loss can lie far higher. Over 8 eV ε₁ often grazes zero, so the plasmon can be many eV wide, and another zero could have counted. Its energy hasn't been tested against measurement."], "structure": {"cell": {"a": 8.22, "b": 8.811, "c": 9.441}, "sites": [["Mg", "8l", 0, 0.1882, 0.1674], ["Mg", "8m", 0.2898, 0, 0.2496], ["Mg", "8n", 0.3131, 0.2882, 0], ["Ni", "4e", 0.1685, 0, 0], ["Ni", "4i", 0, 0, 0.3787], ["In", "2b", 0, 0.5, 0.5], ["In", "2d", 0.5, 0, 0.5]], "relaxed_in": "r²SCAN", "starting_structure": "a calculated one from the Alexandria database"}, "values": {"unscreened_plasma_energy_of_free_electrons_eV": 4.25, "least_unscreened_plasma_energy_over_polarisations_eV": 3.9, "polarisation_of_plasmon_and_onset": "along c", "lowest_plasmon_eV": 11.43, "interband_onset_eV": null, "reflectance_percent": {"450 nm": 70, "550 nm": 69, "633 nm": 66, "650 nm": 66}, "permittivity_at_633_nm": {"ε1": -11, "ε2": 24}, "dip_in_reflectance": {"wavelength_nm": 620, "reflectance_percent": 66}, "interband_ε2": {"0.5 eV": 107, "0.75 eV": 65, "1 eV": 38, "1.25 eV": 32, "1.5 eV": 29, "2 eV": 23, "3 eV": 10, "5 eV": 2.5}, "plasmonic_quality_−ε1/ε2_at_633_nm": 0.46, "colour_CIELAB": {"L*": 86, "a*": -1, "b*": -2, "C*": 2}, "sunlight_absorbed_by_an_opaque_piece_percent": 28, "daylight_through_a_10_nm_film_percent": 18, "width_of_hyperbolic_range_eV": 0.0, "absorption_of_a_small_sphere_in_water_um2_per_um3": {"400 to 700 nm": 13, "700 to 1350 nm": 4.0}, "mean_interband_ε2_from_800_to_2500_nm": 49}, "ground_state": {"method": "r²SCAN", "program": "dft", "energy_above_hull_meV_per_atom": 20, "magnetic_order": "none"}, "notes_on_the_results": {"notes": ["The free electrons' plasma energy is 4.25 eV (3.9 along a, 4.0 along b and 4.8 along c). The plasmon is given for light polarised along c, where the crystal conducts best. With the transitions between bands, the lowest plasmon lies at 11.43 eV, where that polarisation's ε₁ rises through zero and ε₂, with the free electrons' part, is 0.48.", "For light polarised along c, the ε₂ of the transitions between bands is already over 1 at 0.3 eV, the lowest energy that is looked at, so no onset is given. A clear window, in which it stays under 1 just above the plasmon, is looked for only where the plasmon lies under 5 eV.", "At 633 nm, depending on the polarisation, it reflects 67% along a, 65% along b and 67% along c, a contrast of 2 points.", "The absorption of a small sphere of it in water has no strong, clear peak between 0.5 and 5 eV, but rises to 188 μm² per μm³ by 5 eV. The sphere's plasmon needs ε₁ near −3.5 and a small ε₂."]}, "run_times": {"this_property": ["r²SCAN single point with independent-particle optics (18 atoms, 192 k-points, 48-point k-mesh for the optics, 230 bands, k·p interpolation between the k-points): 56 s on 16 vCPUs (AMD EPYC)."]}}